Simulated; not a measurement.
{"formula": "MgNiRh2", "space_group": "I-4m2", "property": "Bader charges", "method": {"name": "r²SCAN, with Bader's analysis of the density", "program": "our DFT code", "known_error": "In our tests on over 100 crystals, our DFT code's and VASP's mean charges of an element differed by 0.01 e in the median, and by about 0.3 e at most, in perchlorates, where our DFT code's match a calculation with all the electrons."}, "notes": ["A Bader charge is not an oxidation state: in a salt it's usually smaller, and in an alloy it also counts how the atoms share the space.", "Our own script averages the atoms' charges, and gives any maximum of the density on a bond between two like atoms of a non-metal or metalloid to those atoms.", "Electrons between the atoms, as in an electride, count as an atom's unless the density has a maximum there."], "structure": {"cell": {"a": 3.744, "c": 7.639}, "sites": [["Mg", "2a", 0, 0, 0], ["Ni", "2c", 0, 0.5, 0.25], ["Rh", "2b", 0, 0, 0.5], ["Rh", "2d", 0, 0.5, 0.75]], "relaxed_in": "r²SCAN", "starting_structure": "a calculated one from the Alexandria database"}, "values": {"mean_charges_e": {"Mg": 1.6, "Ni": -0.23, "Rh": -0.68}, "mean_basin_volumes_Å3": {"Mg": 4.8, "Ni": 13.1, "Rh": 17.8}}, "ground_state": {"method": "r²SCAN", "program": "our DFT code", "energy_above_hull_meV_per_atom": 105, "magnetic_order": "none"}, "notes_on_the_results": {"notes": ["The remaining notes are on the crystal's structure and ground state.", "Another structure of this formula, one built by analogy with a form of MgFeRh₂, in space group Fm-3m, lies 25 meV per atom below the crystal."]}, "run_times": {"this_property": ["Our DFT code, r²SCAN single point with Bader charges (4 atoms, 3,888 k-points): 40 s on 4 vCPUs (Intel Xeon)."]}}